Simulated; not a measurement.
{"material": "amorphous SiO₂/largely crystalline HfO₂ with an oxide layer of 75% P and 25% Pr", "family": "dipole layers between amorphous silica and largely crystalline hafnia", "design": {"dopant": "P", "codopant": "Pr", "share": 25}, "added_cations_1e14_per_cm2": {"P": 5.44, "Pr": 1.81}, "method": "Learned potentials made this structure. NEP89 quenched the two films, and PET-MAD relaxed them, and then, with every mass set to 25 u, melted the middle of the stack at 5000 K, held it at 3200 K for 4.5 ps, cooled it to 1400 K in 9 ps and then to 100 K, and relaxed it. r²SCAN in our DFT code at 500 eV (PAW, Γ point, dipole correction) then relaxed it for up to 12 steps, towards 0.12 eV/Å. Atoms tagged 0 stayed where the potentials put them, and those tagged 2 moved as one body. The undoped stacks' and crystalline oxides' values were calculated beforehand in our DFT code, with the same PAW files. A threshold shift is the vacuum step of a blank, which is the same stack with a layer of HfO₂, less this stack's. The learned potential is poor for open 4f shells, so it melted La in place of Pr, and only the DFT relaxation tells the two apart. There Pr is trivalent, with its 4f electrons held in the core, so their levels are left out of the gap. In trials with P alone, no chain of bonds joined the silica to the hafnia in 3 of 16 cells. The shift of such a cell is that of two separate faces with the oxide between them, and not of a bonded gate stack.", "check_against_measurements": "This method missed its check: for six elements, differences between mean shifts were 0.32 V off, where 0.25 was allowed and predicting no change gives 0.44. That supports a large change's direction, and not its size. The other quantities are unchecked. No measured shift was compared for P. No measured shift was compared for Pr.", "limits": "There is no silicon channel, gate metal or fixed charge, and the layer was put at the interface by hand. The potentials have no explicit long-range electrostatics. PET-MAD's energies favour large dipoles more than r²SCAN's do, so it probably exaggerates differences between layers. The slab's free faces can set its gap. The melt's height is fixed by an assumed volume for each oxide, which the added thickness mostly repeats.", "note": "This is one small glass. Its step scatters from glass to glass by 0.6 to 1.2 V, depending on the layer, so only the mean of many is a prediction. A state's shares are as our DFT code divides it among the atoms, and another division would give other shares.", "caution": "Some of these results are doubtful; see the notes after them.", "zero_of_the_shifts": "The blank only adds HfO₂ to HfO₂, which should shift nothing, yet its vacuum step lies 0.26 ± 0.05 V from that of the stack with no layer, for an unknown cause. So the zero of these shifts is unsure by about that much, and those from the blank were mostly more negative than the measured ones.", "threshold_shift_of_all_cells_V": {"mean": -0.481, "standard_error": 0.098, "cells": 127, "mean_from_the_stack_with_no_layer": -0.208}, "r2SCAN": {"vacuum_step_hafnia_less_silica_eV": -2.258, "slab_gap_eV": 3.158, "highest_filled_state_shares": {"O": 0.94, "Si": 0.04, "Hf": 0.0, "Pr": 0.02, "P": 0.0}, "lowest_empty_state_shares": {"O": 0.44, "Si": 0.0, "Hf": 0.56, "Pr": 0.0, "P": 0.0}, "threshold_shift_V": 0.765, "largest_force_left_eV_per_angstrom": 0.219, "dopants": {"P": {"effective_coordination_number": 3.89, "oxygen_bond_angstrom": 1.534, "share_of_its_oxygens_on_Si": 0.05, "share_of_its_oxygens_on_Hf": 0.59}, "Pr": {"effective_coordination_number": 4.89, "oxygen_bond_angstrom": 2.362, "share_of_its_oxygens_on_Si": 0.45, "share_of_its_oxygens_on_Hf": 0.0}}, "Si_O_Si_bridges": 46, "oxygens_on_one_Si": 4, "O_O_bonds": 0}, "HSE06_on_that_structure": {"vacuum_step_hafnia_less_silica_eV": -2.44, "slab_gap_eV": 4.182}, "structure_from_the_learned_potentials": {"cell_angstrom": [10.5, 10.5, 30.0], "elements": "O Si Si O O Si Si O O Si O O Si O O O O O Si O O O O O O O O O Si O O Si O O O Si Si O O O Si O O O Si O O Si O O Si Si Si O Si O O O O Si O O Si Si Si O Si Si O O O O Hf Hf O Hf Hf O O O Hf Hf O O O O O O O O O O Hf O O O Hf Hf Hf O O O O O O Hf O Hf O O O O O O O O O Hf Hf Hf O O O Hf O O O Hf O O Hf Hf Hf O O Hf O O Hf O O Hf O Hf O O O O O O O O O O Pr O O O P O P P P Pr O P P O O O", "tags": "10001011111010010011000010101010111011110000100001011100011010100010011012111211221212221212222112122111222112121122222121111112121121222211112211111111111111111111111111", "positions_angstrom": [[10.351, 0.17, 9.792], [2.773, 7.508, 6.025], [5.548, 6.995, 6.829], [3.584, 1.217, 7.77], [2.969, 0.969, 10.258], [3.217, 6.475, 8.535], [10.381, 5.059, 10.536], [2.857, 2.833, 12.139], [4.907, 9.962, 9.311], [4.701, 9.639, 12.716], [8.119, 2.365, 9.483], [2.497, 7.604, 7.624], [2.633, 1.24, 11.811], [8.548, 8.969, 5.867], [0.393, 4.509, 6.603], [10.04, 9.177, 11.91], [6.854, 7.806, 7.341], [10.115, 5.268, 8.966], [4.228, 0.942, 9.224], [4.222, 8.103, 12.28], [9.142, 8.653, 8.437], [6.147, 5.694, 6.067], [2.276, 0.732, 5.637], [8.913, 0.657, 7.404], [1.414, 4.728, 10.898], [10.33, 0.14, 5.26], [1.09, 0.845, 12.07], [8.212, 4.478, 7.311], [10.25, 0.234, 11.409], [4.796, 1.503, 5.487], [9.513, 3.847, 11.096], [2.027, 4.667, 6.557], [3.133, 6.91, 10.085], [9.08, 1.286, 11.781], [5.283, 2.093, 9.721], [0.05, 9.358, 8.857], [5.33, 3.73, 9.521], [3.506, 0.227, 12.732], [5.293, 9.54, 14.233], [1.658, 7.551, 12.172], [6.69, 4.342, 6.768], [7.545, 0.778, 5.143], [4.416, 7.71, 5.873], [2.776, 3.269, 6.147], [6.242, 9.548, 10.201], [5.593, 3.934, 7.91], [2.401, 5.958, 5.589], [9.656, 5.201, 7.419], [9.346, 6.672, 6.808], [7.403, 3.105, 12.256], [8.824, 0.057, 5.872], [2.902, 4.246, 11.334], [0.313, 7.872, 11.322], [0.768, 8.253, 9.808], [1.202, 10.078, 5.965], [2.55, 5.073, 8.045], [4.798, 6.534, 8.189], [9.92, 6.48, 11.288], [3.81, 4.107, 10.017], [6.364, 1.635, 5.9], [6.303, 4.678, 10.363], [6.475, 1.238, 7.483], [8.391, 2.649, 11.096], [3.366, 1.736, 6.254], [7.773, 1.135, 8.466], [0.888, 9.844, 7.555], [3.121, 7.051, 11.693], [8.456, 7.984, 7.133], [6.737, 3.186, 5.655], [3.5, 5.53, 12.211], [7.429, 10.423, 9.519], [1.851, 8.677, 5.371], [4.556, 9.055, 20.593], [4.539, 2.147, 24.431], [0.028, 3.493, 17.464], [7.845, 0.424, 20.233], [8.647, 7.516, 20.968], [2.788, 0.998, 24.855], [8.609, 2.085, 16.614], [9.69, 4.724, 21.243], [2.786, 10.064, 23.327], [6.292, 10.062, 23.326], [3.09, 7.439, 20.778], [4.539, 3.4, 22.849], [6.931, 0.9, 14.598], [6.291, 8.69, 24.796], [9.789, 8.689, 24.807], [8.05, 8.652, 22.844], [2.828, 9.91, 21.325], [2.787, 6.251, 24.856], [5.812, 7.448, 20.669], [4.539, 0.675, 23.04], [9.786, 4.809, 23.332], [8.038, 5.927, 23.036], [6.29, 0.998, 24.854], [9.826, 9.979, 21.147], [4.428, 5.924, 20.446], [4.538, 7.397, 24.428], [4.701, 2.819, 20.63], [1.031, 8.651, 22.844], [8.041, 3.402, 22.847], [4.743, 0.55, 17.243], [8.084, 8.723, 19.55], [7.893, 6.077, 19.79], [1.038, 0.678, 23.038], [2.785, 4.81, 23.334], [4.537, 5.924, 23.041], [1.145, 5.032, 20.488], [8.998, 1.999, 20.957], [6.29, 3.439, 24.802], [1.154, 3.121, 19.998], [8.041, 0.678, 23.035], [6.636, 9.616, 16.344], [3.877, 1.282, 19.755], [1.038, 3.4, 22.852], [2.784, 8.69, 24.795], [6.289, 6.249, 24.854], [8.041, 2.145, 24.429], [6.289, 4.811, 23.331], [2.826, 0.658, 18.127], [4.54, 8.65, 22.844], [4.374, 4.09, 19.157], [2.155, 5.575, 18.939], [0.377, 1.472, 20.578], [4.94, 6.436, 18.554], [0.061, 7.142, 20.725], [1.316, 0.137, 19.435], [8.04, 7.397, 24.427], [6.071, 4.661, 21.203], [9.784, 3.437, 24.805], [6.761, 7.257, 18.573], [3.531, 5.298, 17.487], [1.035, 7.398, 24.428], [2.964, 4.676, 21.305], [9.786, 6.246, 24.856], [9.789, 10.059, 23.329], [9.788, 0.994, 24.857], [1.036, 5.926, 23.04], [1.373, 8.727, 20.448], [6.261, 10.111, 21.194], [3.237, 9.068, 18.836], [7.949, 3.84, 20.629], [2.788, 3.44, 24.807], [1.038, 2.144, 24.434], [5.688, 9.102, 18.537], [6.99, 6.575, 16.693], [8.424, 3.552, 18.689], [5.037, 5.143, 16.104], [5.857, 10.123, 11.706], [1.071, 8.062, 18.477], [6.577, 2.196, 20.486], [6.247, 6.323, 14.212], [7.368, 4.442, 15.378], [7.779, 9.003, 14.158], [8.412, 2.655, 14.357], [2.108, 4.34, 16.344], [9.731, 1.393, 18.72], [7.046, 0.618, 18.353], [6.416, 5.622, 15.561], [1.927, 1.975, 16.936], [6.768, 9.905, 14.716], [6.004, 10.304, 17.602], [2.32, 8.409, 17.669], [6.716, 6.273, 11.875], [0.414, 2.916, 15.051], [1.138, 3.164, 16.333], [9.262, 2.577, 17.85], [2.166, 9.648, 16.795], [6.577, 7.998, 10.438], [2.951, 7.236, 16.949]]}, "structure_after_r2SCAN": {"cell_angstrom": [10.5, 10.5, 30.0], "elements": "O Si Si O O Si Si O O Si O O Si O O O O O Si O O O O O O O O O Si O O Si O O O Si Si O O O Si O O O Si O O Si O O Si Si Si O Si O O O O Si O O Si Si Si O Si Si O O O O Hf Hf O Hf Hf O O O Hf Hf O O O O O O O O O O Hf O O O Hf Hf Hf O O O O O O Hf O Hf O O O O O O O O O Hf Hf Hf O O O Hf O O O Hf O O Hf Hf Hf O O Hf O O Hf O O Hf O Hf O O O O O O O O O O Pr O O O P O P P P Pr O P P O O O", "tags": "10001011111010010011000010101010111011110000100001011100011010100010011012111211221212221212222112122111222112121122222121111112121121222211112211111111111111111111111111", "positions_angstrom": [[10.383, 0.192, 9.75], [2.773, 7.508, 6.025], [5.548, 6.995, 6.829], [3.584, 1.217, 7.77], [3.067, 0.875, 10.278], [3.217, 6.475, 8.535], [10.326, 5.059, 10.536], [2.859, 2.788, 12.125], [4.982, 9.938, 9.202], [4.665, 9.57, 12.613], [8.176, 2.394, 9.414], [2.497, 7.604, 7.624], [2.704, 1.194, 11.811], [8.548, 8.969, 5.867], [0.393, 4.509, 6.603], [9.992, 9.215, 11.888], [6.854, 7.806, 7.341], [10.115, 5.268, 8.966], [4.284, 0.914, 9.193], [4.099, 8.111, 12.152], [9.142, 8.653, 8.437], [6.147, 5.694, 6.067], [2.276, 0.732, 5.637], [8.913, 0.657, 7.404], [1.315, 4.577, 10.89], [10.33, 0.14, 5.26], [1.179, 0.733, 12.038], [8.212, 4.478, 7.311], [10.318, 0.248, 11.354], [4.796, 1.503, 5.487], [9.247, 4.033, 11.144], [2.027, 4.667, 6.557], [3.034, 6.842, 10.082], [9.242, 1.403, 11.698], [5.305, 2.087, 9.702], [0.05, 9.358, 8.857], [5.344, 3.728, 9.528], [3.57, 0.238, 12.805], [5.329, 9.259, 14.073], [1.577, 7.52, 12.185], [6.69, 4.342, 6.768], [7.545, 0.778, 5.143], [4.416, 7.71, 5.873], [2.776, 3.269, 6.147], [6.275, 9.51, 10.145], [5.593, 3.934, 7.91], [2.401, 5.958, 5.589], [9.656, 5.201, 7.419], [9.346, 6.672, 6.808], [7.269, 2.804, 12.189], [8.824, 0.057, 5.872], [2.858, 4.207, 11.328], [0.272, 7.898, 11.324], [0.757, 8.263, 9.822], [1.202, 10.078, 5.965], [2.55, 5.073, 8.045], [4.798, 6.534, 8.189], [9.863, 6.507, 11.266], [3.825, 4.114, 10.046], [6.364, 1.635, 5.9], [6.384, 4.621, 10.334], [6.475, 1.238, 7.483], [8.315, 2.663, 11.026], [3.366, 1.736, 6.254], [7.773, 1.135, 8.466], [0.888, 9.844, 7.555], [3.034, 7.001, 11.684], [8.456, 7.984, 7.133], [6.737, 3.186, 5.655], [3.324, 5.494, 12.245], [7.468, 10.457, 9.556], [1.851, 8.677, 5.371], [4.512, 8.19, 20.193], [4.504, 1.208, 24.012], [0.036, 2.564, 17.085], [7.856, -0.505, 19.901], [8.655, 6.478, 20.588], [2.753, 0.06, 24.436], [8.577, 1.191, 16.237], [9.663, 3.854, 20.832], [2.751, 9.126, 22.909], [6.256, 9.124, 22.907], [3.028, 6.555, 20.38], [4.504, 2.461, 22.43], [7.51, -0.031, 14.067], [6.256, 7.751, 24.377], [9.754, 7.75, 24.388], [8.015, 7.713, 22.426], [2.766, 9.016, 20.906], [2.752, 5.312, 24.438], [5.708, 6.551, 20.222], [4.504, -0.263, 22.622], [9.751, 3.87, 22.913], [8.003, 4.989, 22.618], [6.255, 0.059, 24.435], [9.853, 9.109, 20.724], [4.333, 5.018, 20.004], [4.503, 6.459, 24.009], [4.699, 1.885, 20.197], [0.996, 7.713, 22.426], [8.006, 2.463, 22.429], [4.849, -0.316, 16.808], [8.067, 7.77, 19.266], [7.847, 5.122, 19.401], [1.003, -0.26, 22.62], [2.75, 3.872, 22.916], [4.502, 4.986, 22.623], [1.144, 4.12, 20.042], [9.022, 1.104, 20.555], [6.255, 2.501, 24.384], [1.147, 2.216, 19.561], [8.006, -0.26, 22.617], [6.865, 8.876, 15.928], [3.972, 0.264, 19.347], [1.003, 2.462, 22.433], [2.75, 7.752, 24.377], [6.254, 5.311, 24.436], [8.006, 1.207, 24.011], [6.254, 3.873, 22.912], [2.898, -0.276, 17.672], [4.505, 7.711, 22.426], [4.353, 3.092, 18.694], [2.299, 4.7, 18.598], [0.381, 0.542, 20.114], [4.951, 5.47, 18.143], [0.068, 6.221, 20.242], [1.367, -0.763, 18.951], [8.005, 6.459, 24.008], [6.011, 3.736, 20.776], [9.749, 2.499, 24.387], [6.724, 6.37, 18.216], [3.593, 4.357, 17.038], [1.0, 6.46, 24.01], [2.93, 3.73, 20.895], [9.75, 5.307, 24.438], [9.754, 9.121, 22.911], [9.754, 0.056, 24.438], [1.001, 4.987, 22.622], [1.36, 7.813, 19.973], [6.228, 9.191, 20.798], [3.287, 8.129, 18.401], [7.926, 2.918, 20.219], [2.754, 2.502, 24.388], [1.003, 1.206, 24.015], [5.735, 8.2, 18.032], [6.942, 5.846, 16.318], [8.438, 2.63, 18.309], [5.1, 4.261, 15.697], [5.812, 10.085, 11.624], [1.113, 7.151, 17.997], [6.58, 1.276, 20.122], [6.278, 5.52, 13.86], [7.504, 3.742, 15.147], [7.492, 7.972, 13.627], [8.505, 2.014, 14.044], [2.109, 3.424, 15.984], [9.746, 0.466, 18.31], [7.098, -0.286, 18.032], [6.461, 4.837, 15.192], [1.946, 1.051, 16.534], [6.88, 9.139, 14.309], [6.107, 9.438, 17.18], [2.384, 7.478, 17.214], [7.132, 6.227, 11.773], [0.433, 2.027, 14.674], [1.148, 2.244, 15.961], [9.259, 1.653, 17.459], [2.274, 8.721, 16.338], [6.663, 7.982, 10.381], [3.006, 6.299, 16.507]]}, "notes_on_the_results": {"known_limit": "Where our DFT code holds a lanthanide's 4f shell in the core, it uses pslibrary's PAW files with an added f projector. That projector was set by agreement with VASP, so a repeat in VASP isn't wholly independent. "}, "run_times": ["melt and quench of 2 cells with the learned potential PET-MAD, 64 runs (170 atoms): 2,153 to 7,219 s each on 4 vCPUs (AMD EPYC, Intel Xeon).", "r²SCAN relaxation in our DFT code, 128 runs (170 atoms): 154 to 1,458 s each on 16 vCPUs (AMD EPYC, Intel Xeon).", "HSE06 single point in our DFT code, 4 runs (170 atoms): 589 to 889 s each on 16 vCPUs (AMD EPYC, Intel Xeon)."]}